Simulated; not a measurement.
{"formula": "BaGa2Se4", "space_group": "Cccm", "property": "large polarons", "method": {"name": "r²SCAN+rVV10, by Fröhlich's model and Feynman's solution of it, from the band masses, the Born charges and the vibrations at Γ, with the response to a field in r²SCAN", "program": "dft", "known_error": "In our tests on six simple semiconductors and halides, the electrons' coupling lay within 20% of the value that follows from measurements in five (listed by Devreese, arXiv:cond-mat/0004497) and was half of it in CuCl (whose measured phonon we took from memory), and holes, edges of d or f bands and compounds of Pb, Bi or Po weren't tested."}, "notes": ["Spin–orbit coupling is left out. Where the edge is made of the p, d or f levels of Se, it can change a mass severalfold, and the other values change with the mass.", "Masses are in electron masses, at the polar phonons' energy from each band edge, and α is the Fröhlich coupling. The model leaves out short-range forces, which can trap a carrier whatever its α.", "Here k is in the reciprocal vectors of the cell that is given.", "The remaining notes are on the crystal's structure and ground state.", "The gap in r²SCAN+rVV10 is typically 20 to 30% too narrow, by our tests."], "structure": {"cell": {"a": 6.269, "b": 11.282, "c": 11.337}, "sites": [["Ba", "4a", 0, 0, 0.25], ["Ga", "8l", 0.0007, 0.2576, 0], ["Se", "8k", 0.25, 0.25, 0.1629], ["Se", "8l", 0.2401, 0.9132, 0]], "relaxed_in": "r²SCAN+rVV10", "starting_structure": "a calculated one from the Materials Project"}, "values": {"electron_frohlich_coupling": 1.07, "electron_polaron_binding_meV": 26, "electron_polaron_mass_m_e": 0.44, "hole_frohlich_coupling": 1.84, "hole_polaron_binding_meV": 44, "hole_polaron_mass_m_e": 1.2, "mean_longitudinal_polar_phonon_meV": 23}, "ground_state": {"method": "r²SCAN+rVV10", "program": "dft", "energy_above_hull_meV_per_atom": 0, "magnetic_order": "none"}, "notes_on_the_results": {"notes": ["ε∞ is 5.50 and ε₀ is 9.07, and 1/ε∞ − 1/ε₀, as a mean over directions, is 0.0714. The longitudinal polar modes that screen most lie between 11 and 34 meV. One mean stands for them only roughly.", "Electrons, at the zone-boundary point k = (0, 1, 0): the conductivity mass is 0.37, and α uses ⟨√m⟩² = 0.37. Summed over the polar modes, α is 1.07, and with a mean phonon of 23 meV the length √(ħ/2mω) is 21.0 Å. The polaron is bound by 25.5 meV, and its mass is 0.44.", "Holes, at Γ: the conductivity mass is 0.76, and α uses ⟨√m⟩² = 1.1, over 2 bands. Summed over the polar modes, α is 1.84, and with a mean phonon of 23 meV the length √(ħ/2mω) is 12.3 Å. The polaron is bound by 44.2 meV, and its mass is 1.2. With the band's anisotropy, the coupling is taken to add to the polaron's mass as α = 2.22 would in a round band. The bands' mixing, which is left out, would make the polaron heavier. By direction and band, the masses run from about 0.26 to 9.6 or more, so one mass stands for them only roughly."]}, "run_times": {"this_property": ["r²SCAN+rVV10 finite-difference Γ-point phonons with their ground state (14 atoms, 48 k-points): 32 s on one H100 GPU.", "r²SCAN DFPT permittivity and Born charges with their ground state (14 atoms, 48 k-points, 256-point k-mesh for the field's response in a reduced basis): 4.5 min on 16 vCPUs (AMD EPYC).", "r²SCAN+rVV10 single point with band energies, 2 runs (14 atoms, 24 k-points, bands at 56 k-points): 14 s each on 16 vCPUs (AMD EPYC).", "r²SCAN+rVV10 single point with band energies, 3 runs (14 atoms, 24 k-points): from 15 s (bands at 1 k-point) to 20 s (bands at 6 k-points) on 4 vCPUs (AMD EPYC), summing to 54 s.", "Together these used 83 vCPU-minutes and 32 s of an H100."]}}